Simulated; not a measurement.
{"material": "AlN with Mg on 16.7% of the cation sites and Hf on 16.7% of the cation sites, as a (0001) film at 0% biaxial strain", "series": ["AlN with 8 Mg on cation sites and 8 X on cation sites, in a cell of 48 formula units, as a film at 0% strain: the element X changes", "AlN with n Mg on cation sites and n Hf on cation sites, in a cell of 48 formula units, as a film at 0% strain: the number n changes", "AlN with 8 X on cation sites and 8 Hf on cation sites, in a cell of 48 formula units, as a film at 0% strain: the element X changes", "AlN with 8 Mg on cation sites and 8 Hf on cation sites, in a cell of 48 formula units, as a film: the strain changes"], "method": "Plane-wave PAW DFT in our DFT code, with static nuclei, in a neutral periodic cell of 48 formula units, Al32Mg8Hf8N48. Structures were searched with the learned potential PET-MAD, which also proposed the steps, and relaxed on r²SCAN+rVV10's forces at the k-point (¼, ¼, ¼). Values in r²SCAN, PBEsol and LDA are each relaxed again in that functional, on its own lattice, and HSE06's are single points on the r²SCAN+rVV10 structures. Energies, gaps and charges are taken on four k-points that include Γ, after a search for lower electronic states, which also tries spin in the main method, and in the others if the gap is narrow. A gap is between the last filled and the first empty level there, a defect's included. The smooth cutoff is centred at 570 eV, or 510 eV in HSE06. The film is a bulk cell with no surfaces, whose plane is held at this strain from the same composition's stress-free wurtzite phase (positive is tensile). Its height is free. The cations are in one fixed quasi-random arrangement. Coordinations are Hoppe's effective ones, with their weighted bond lengths. The dopants' and vacancies' sites aren't searched again in the reversed state, so it can differ in energy. Uniform reversal is a climbing elastic band on which the columns of atoms along c are held in step. The atoms are otherwise free. A barrier is its top over the starting state. That top wasn't tested for a second unstable direction, so a lower way may lie beside it. The polarisation is half the charge that a reversal moves along c, by Berry phases. Those phases, and the images' and the reversed state's energies, are at (¼, ¼, ¼). The steepest slope is the field along c at which the band's own path would run downhill throughout. Nothing is relaxed in a field, so it only estimates the intrinsic coercive field. Real films switch by nuclei and moving walls, at lower fields. The free path holds no atoms, and its barrier depends on the cell's size. It was searched with PET-MAD, on which its way between the saddles rests. The other methods have only the saddle that is highest in the main one.", "known_errors": ["The checks against measurements give mean differences, for r²SCAN+rVV10 unless another method is named. Our marks were set beforehand. A value's is in brackets, and changes between compositions or stresses have to be within 50% of their size, with 80% going the right way.", "The polarisation, against the remanent one of AlScN, AlBN, AlYN, AlGdN, GaScN and ZnMgO films: 7% off on 15 values (mark 10%); the changes are 37% off; 6 of 6 go the right way. This met our marks.", "The steepest slope of a uniform reversal's energy against its polarisation, in stress-free cells, against alloy films' coercive fields: 4.0 times as large on 9 values (mark 50%). This missed our marks. In clamped AlScN it's 6 times. Films switch by nuclei and moving walls.", "That slope's relative changes, against those of coercive fields: the changes are 39% off; 12 of 14 go the right way. This met our marks.", "Barriers have no measured values. Other dopants weren't checked, nor the effects of vacancies.", "VASP's r²SCAN+rVV10 differs by 1% on 6 barriers (of 228 meV per formula unit on average).", "In undoped crystals, on 24 barriers (of 409 meV per formula unit on average), the differences from the RPA are 3% for r²SCAN+rVV10, 4% for r²SCAN, 8% for PBEsol, 4% for LDA and 2% for HSE06.", "The free path is searched twice, the second time harder, and the lower sound one is kept. ", "Our DFT code warns that the Berry phases' mesh is coarse, but 2×2×4 k-points changed 7 polarisations by 0.2% at most.", "Another quasi-random arrangement of the dopants changed 12 uniform barriers by 4% on average, and 19 meV per formula unit at most."], "starting_state": {"r²SCAN+rVV10": {"a_A": 3.236, "c_A": 5.032, "c_over_a": 1.555, "mean_u": 0.3898, "least_and_most_buckling_of_a_column_A": [0.35, 0.66], "volume_per_cation_site_A3": 22.82, "by_element": {"Al": {"coordination": 3.9, "bond_A": 1.902, "bader_charge_e": 2.49}, "Mg": {"coordination": 3.9, "bond_A": 2.06, "bader_charge_e": 1.7}, "Hf": {"coordination": 4.0, "bond_A": 2.042, "bader_charge_e": 2.32}, "N": {"coordination": 3.8, "bond_A": 1.94, "bader_charge_e": -2.33}}, "mean_stress_in_the_plane_GPa": 0.0}, "gap_eV": {"r²SCAN+rVV10": 2.66, "HSE06": 3.47}}, "uniform_reversal": {"by the layered hexagonal structure": {"motion": "Each buckled layer flattens, and buckles the other way.", "barrier_meV_per_formula_unit": {"r²SCAN+rVV10": 254.7, "r²SCAN": 263.4, "PBEsol": 222.7, "LDA": 221.1, "HSE06": 257.6}, "polarisation_uC_per_cm2": {"r²SCAN+rVV10": 116.4, "r²SCAN": 116.7, "PBEsol": 115.2, "LDA": 116.4}, "steepest_slope_as_a_field_there_and_back_MV_per_cm": {"r²SCAN+rVV10": [24.0, 23.6], "r²SCAN": [24.6, 24.2], "PBEsol": [21.4, 21.0], "LDA": [21.8, 21.3]}, "reversed_state's_energy_meV_per_formula_unit": {"r²SCAN+rVV10": -6.2, "r²SCAN": -5.8, "PBEsol": -6.1, "LDA": -6.7}, "r²SCAN+rVV10": {"anions'_mean_travel_against_the_cations_A": 1.106, "effective_charge_of_an_anion_over_that_travel_e": -3.0, "images": {"charge_switched_uC_per_cm2": [0.0, 8.1, 19.3, 35.1, 57.7, 84.6, 114.4, 145.7, 173.8, 197.2, 213.3, 224.5, 232.8], "energy_meV_per_formula_unit": [0.0, 12.9, 48.3, 102.3, 171.4, 230.5, 254.6, 228.4, 166.2, 95.5, 41.5, 6.6, -6.2], "largest_force_left_eV_per_A": 0.04}}, "top": {"r²SCAN+rVV10": {"a_A": 3.236, "c_A": 4.511, "c_over_a": 1.394, "mean_u": 0.4983, "least_and_most_buckling_of_a_column_A": [-0.01, 0.02], "volume_per_cation_site_A3": 20.45, "by_element": {"Al": {"coordination": 3.5, "bond_A": 1.85, "bader_charge_e": 2.52}, "Mg": {"coordination": 4.0, "bond_A": 1.997, "bader_charge_e": 1.7}, "Hf": {"coordination": 4.3, "bond_A": 2.029, "bader_charge_e": 2.31}, "N": {"coordination": 3.6, "bond_A": 1.894, "bader_charge_e": -2.35}}, "mean_stress_in_the_plane_GPa": -26.0}, "gap_eV": {"r²SCAN+rVV10": 1.22, "HSE06": 1.92}}}}, "lowest_free_path_found": {"search": "PET-MAD relaxed 10 paths, towards 1 reversed state. The one that was kept, by its r²SCAN+rVV10 top, began as the route by the layered hexagonal structure, taken by single columns. It has 18 high summits in PET-MAD, of which r²SCAN+rVV10 refined 1.", "barrier_meV_per_formula_unit": {"r²SCAN+rVV10": 64.4, "r²SCAN": 62.0, "PBEsol": 63.0, "LDA": 64.8, "HSE06": 61.0}, "r²SCAN+rVV10": {"barrier_eV_per_cell": 3.09, "barrier_over_the_lowest_uniform_one": 0.25, "columns_at_the_top": {"under a fifth of the way": 8, "on their way": 1, "over four fifths of the way": 15}}, "top": {"r²SCAN+rVV10": {"a_A": 3.236, "c_A": 5.059, "c_over_a": 1.563, "mean_u": 0.5307, "least_and_most_buckling_of_a_column_A": [-0.68, 0.63], "volume_per_cation_site_A3": 22.94, "by_element": {"Al": {"coordination": 3.9, "bond_A": 1.889, "bader_charge_e": 2.5}, "Mg": {"coordination": 3.9, "bond_A": 2.06, "bader_charge_e": 1.7}, "Hf": {"coordination": 4.0, "bond_A": 2.05, "bader_charge_e": 2.34}, "N": {"coordination": 3.8, "bond_A": 1.931, "bader_charge_e": -2.34}}, "mean_stress_in_the_plane_GPa": -1.9}, "gap_eV": {"r²SCAN+rVV10": 2.51, "HSE06": 3.25}}}, "changes": {"from": "AlN with Mg on 16.7% of the cation sites and Hf on 16.7% of the cation sites, stress-free", "the barrier to uniform reversal by the layered hexagonal structure, in meV per formula unit": {"r²SCAN+rVV10": 154.5, "r²SCAN": 154.1, "PBEsol": 147.5, "LDA": 150.4, "HSE06": 158.0, "methods_agree_on_the_sign": "yes"}, "the barrier on the lowest free path found, in meV per formula unit": {"r²SCAN+rVV10": 1.7, "r²SCAN": 1.2, "PBEsol": 2.4, "LDA": 2.8, "HSE06": 2.1, "methods_agree_on_the_sign": "too close to tell"}, "the polarisation that reverses by the layered hexagonal structure, in μC/cm²": {"r²SCAN+rVV10": 0.0, "r²SCAN": 0.0, "PBEsol": 0.0, "LDA": 0.1, "methods_agree_on_the_sign": "too close to tell"}}, "r²SCAN+rVV10_structure_at_the_top_by_the_layered_hexagonal_structure": {"cell_A": [[9.708, 0.0, 0.0], [0.0, 11.209, 0.0], [0.0, 0.0, 9.021]], "fractional_positions": {"Al": "0.9960 0.0138 0.9737; 0.1638 0.2464 0.9773; 0.9991 0.1634 0.2298; 0.9889 0.0049 0.4715; 0.1609 0.2459 0.4694; 0.9988 0.1681 0.7162; 0.1610 0.4108 0.7181; 0.9975 0.6753 0.2230; 0.1666 0.9333 0.2250; 0.9937 0.5000 0.4747; 0.9924 0.6684 0.7211; 0.1638 0.9320 0.7200; 0.3316 0.1665 0.2338; 0.5008 0.4037 0.2273; 0.5056 0.2429 0.4874; 0.3368 0.4958 0.9626; 0.5063 0.7473 0.9449; 0.4992 0.9243 0.2184; 0.5121 0.7547 0.5006; 0.5016 0.9190 0.7281; 0.8320 0.2430 0.9588; 0.6645 0.1565 0.2273; 0.6698 0.9936 0.4744; 0.8287 0.2426 0.4875; 0.6695 0.1567 0.7210; 0.8346 0.4114 0.7167; 0.6643 0.4993 0.9481; 0.8352 0.9245 0.2025; 0.6708 0.5009 0.4983; 0.8293 0.7582 0.4832; 0.6763 0.6688 0.7273; 0.8355 0.9219 0.7424", "Mg": "0.1657 0.4102 0.2268; 0.3371 0.0022 0.9689; 0.3418 0.0054 0.4767; 0.3266 0.1646 0.7135; 0.5049 0.4139 0.7214; 0.3359 0.6676 0.7226; 0.6637 0.9933 0.9724; 0.8289 0.7581 0.9626", "Hf": "0.0003 0.4959 0.9704; 0.1682 0.7639 0.9620; 0.1623 0.7596 0.4803; 0.5005 0.2475 0.9597; 0.3395 0.6663 0.2173; 0.3357 0.4892 0.4839; 0.8284 0.4064 0.2321; 0.6722 0.6686 0.2182", "N": "0.9981 0.0036 0.2232; 0.1606 0.2393 0.2269; 0.9937 0.1678 0.4744; 0.1482 0.4127 0.4752; 0.9973 0.0061 0.7203; 0.1530 0.2534 0.7182; 0.9973 0.1755 0.9701; 0.1781 0.4114 0.9680; 0.9968 0.5129 0.2191; 0.1591 0.7614 0.2210; 0.9868 0.6622 0.4746; 0.1543 0.9309 0.4680; 0.9960 0.5011 0.7252; 0.1544 0.7593 0.7196; 0.9983 0.6698 0.9682; 0.1544 0.9338 0.9749; 0.3351 0.0020 0.2260; 0.5044 0.2434 0.2220; 0.3338 0.1848 0.4633; 0.5193 0.4078 0.4720; 0.3339 0.9892 0.7184; 0.5113 0.2411 0.7234; 0.3225 0.1719 0.9822; 0.5019 0.4268 0.9733; 0.3438 0.4901 0.2268; 0.5048 0.7623 0.2231; 0.3465 0.6716 0.4678; 0.5113 0.9104 0.4734; 0.3229 0.4938 0.7148; 0.5144 0.7495 0.7210; 0.3434 0.6601 0.9754; 0.4973 0.9020 0.9708; 0.6675 0.9959 0.2287; 0.8302 0.2327 0.2269; 0.6680 0.1604 0.4732; 0.8328 0.4128 0.4749; 0.6697 0.9958 0.7160; 0.8309 0.2487 0.7175; 0.6779 0.1631 0.9726; 0.8196 0.4069 0.9720; 0.6547 0.4915 0.2240; 0.8445 0.7620 0.2284; 0.6708 0.6637 0.4718; 0.8353 0.9172 0.4726; 0.6813 0.5053 0.7207; 0.8346 0.7547 0.7159; 0.6635 0.6591 0.9718; 0.8450 0.9255 0.9703"}}, "run_times": ["one route's r²SCAN+rVV10 relaxations and elastic bands in our DFT code, with starts and steps from PET-MAD (96 atoms): 600 s on 8 vCPUs (AMD EPYC 9755).", "a search for paths with PET-MAD, and its r²SCAN+rVV10 saddles in our DFT code, 2 runs (96 atoms): 2,938 to 7,062 s each on 16 vCPUs (AMD EPYC 9755).", "r²SCAN+rVV10 single points in our DFT code, with a search for lower electronic states and Bader charges (96 atoms): 663 s on 8 vCPUs (AMD EPYC 9755).", "the phases, bands and saddle relaxed again in r²SCAN, in our DFT code, with steps from PET-MAD (96 atoms): 522 s on 8 vCPUs (AMD EPYC 9755).", "r²SCAN single points in our DFT code, with a search for lower electronic states (96 atoms): 305 s on 8 vCPUs (AMD EPYC 9755).", "the phases, bands and saddle relaxed again in PBEsol, in our DFT code, with steps from PET-MAD (96 atoms): 391 s on 8 vCPUs (AMD EPYC 9755).", "PBEsol single points in our DFT code, with a search for lower electronic states (96 atoms): 57 s on 8 vCPUs (AMD EPYC 9755).", "the phases, bands and saddle relaxed again in LDA, in our DFT code, with steps from PET-MAD (96 atoms): 532 s on 8 vCPUs (AMD EPYC 9755).", "LDA single points in our DFT code, with a search for lower electronic states (96 atoms): 53 s on 8 vCPUs (AMD EPYC 9755).", "HSE06 single points in our DFT code, with a search for lower electronic states (96 atoms): 59 s on one H100.", "r²SCAN+rVV10 single points in our DFT code, with a search for lower electronic states and Berry phases (96 atoms): 477 s on 8 vCPUs (AMD EPYC 9755).", "r²SCAN single points in our DFT code, with a search for lower electronic states and Berry phases (96 atoms): 430 s on 8 vCPUs (AMD EPYC 9755).", "PBEsol single points in our DFT code, with a search for lower electronic states and Berry phases (96 atoms): 113 s on 8 vCPUs (AMD EPYC 9755).", "LDA single points in our DFT code, with a search for lower electronic states and Berry phases (96 atoms): 131 s on 8 vCPUs (AMD EPYC 9755)."]}